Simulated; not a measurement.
{"formula": "WFeB4", "space_group": "P-6m2", "property": "plasma frequency and Fermi velocity", "method": {"name": "r²SCAN", "program": "The DFT code and BoltzTraP2 26.3.1", "known_error": "In our tests on 28 metals, its plasma frequencies missed the measured ones by 13% in the median and were mostly too high, most of all in the magnets Fe and FeSn, at 1.7 and 2.6 times the measured."}, "notes": ["BoltzTraP2 interpolated the bands from 14160 irreducible k-points. The sums over the Fermi surface are at 300 K, without spin–orbit coupling. The plasma frequency is Drude's, unscreened. All electrons are taken to have one mean free path λ, which isn't calculated. Correlations that make electrons heavier are left out.", "These are the figures of the magnetic order that is given, and can change much with that order.", "The remaining notes are on the crystal's structure and ground state.", "r²SCAN puts the magnetic metals Cr, Fe and Co too low in energy beside many of their compounds, so one that has been made can seem unstable, most of all where that element is among its competing phases.", "r²SCAN can give a metal moments that are too large, or that the real one lacks, and can choose the wrong order."], "structure": {"cell": {"a": 2.887, "c": 7.256}, "sites": [["W", "1a", 0, 0, 0], ["Fe", "1d", "1/3", "2/3", 0.5], ["B", "2g", 0, 0, 0.31], ["B", "2h", "1/3", "2/3", 0.2202]], "relaxed_in": "r²SCAN", "starting_structure": "a guess, made by putting other elements into another crystal's structure, and relaxing or resizing it with learned potentials"}, "values": {"plasma_frequency_eV": 2.17, "rms_fermi_velocity_1e5_m_per_s": 2.63, "resistivity_times_mean_free_path_1e-16_ohm_m2": 32.1, "lowest_plasma_frequency_eV": 1.58, "highest_plasma_frequency_eV": 2.41, "resistivity_times_mean_free_path_along_best_axis_1e-16_ohm_m2": 26.4, "resistivity_times_mean_free_path_along_worst_axis_1e-16_ohm_m2": 56.8}, "ground_state": {"method": "r²SCAN", "program": "dft", "energy_above_hull_meV_per_atom": 113, "magnetic_order": "antiferromagnetic"}, "notes_on_the_results": {"notes": ["The plasma frequency is 2.41 eV in the ab plane and 1.58 along c, with a root mean square of 2.17. On their own k-mesh, these sums have 0.23 states per eV and atom at the Fermi level.", "The resistivity times λ is 26.4 × 10⁻¹⁶ Ω m² in the ab plane and 56.8 along c, with a harmonic mean of 32.1."]}, "run_times": {"this_property": ["r²SCAN single point with band energies, 36 runs (12 atoms, 1,156 k-points, spin-polarised): from 13 s (bands at 90 k-points) to 62 s (bands at 944 k-points) on 16 vCPUs, summing to 23 min.", "BoltzTraP2, band interpolation and Boltzmann transport, 5 runs (12 atoms, 10 bands): from 5 s (90 irreducible k-points) to 57 s (2,541 irreducible k-points) on 4 vCPUs (Intel Xeon), summing to 85 s.", "BoltzTraP2, band interpolation and Boltzmann transport, 2 runs (12 atoms, 10 bands): 5.5 min (7,210 irreducible k-points) and 22 min (14,160 irreducible k-points) on 32 vCPUs (Intel Xeon).", "Together these used 21 vCPU-hours."]}}